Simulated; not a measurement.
{"formula": "EuBrCl2", "space_group": "Pm", "property": "band gap", "method": {"name": "HSE06, without phonons or spin–orbit coupling", "program": "dft", "known_error": "We have no test on trivalent europium, whose empty 4f level may set the gap, and in our tests on three chalcogenides of divalent europium, whose gaps start from 4f levels, HSE06 was 1 to 1.5 eV narrower than the measured gap."}, "notes": ["The least direct gap is taken within one spin.", "HSE06's band edges were sought on its k-mesh, at points where the ground state's bands lie at or near their edges, and where its own levels pointed to a narrower gap. So a place that symmetry doesn't fix is usually taken from those bands, and is only rough.", "HSE06 with spin–orbit coupling isn't set up here for magnets.", "Spin–orbit coupling, which is left out, splits a partly filled f shell, and may change this gap markedly.", "Coordinates of k are in the reciprocal axes of the conventional cell.", "The remaining notes are on the crystal's structure and ground state.", "r²SCAN can make the volume of a compound of divalent Eu 5% too small. It also binds trivalent Eu too weakly, by about 0.6 eV for each Eu atom beyond its usual error, in our test against measurement."], "caution": "The crystal's structure or ground state is in some doubt; see the notes after the results.", "structure": {"cell": {"a": 7.521, "b": 4.238, "c": 7.523, "beta": 118.83}, "sites": [["Eu", "1a", 0, 0, 0], ["Eu", "1b", 0.33, 0.5, 0.6777], ["Br", "1a", 0.0219, 0, 0.4119], ["Br", "1a", 0.573, 0, 0.6101], ["Cl", "1a", 0.3618, 0, 0.9462], ["Cl", "1b", 0.2578, 0.5, 0.2442], ["Cl", "1b", 0.7402, 0.5, 0.0111], ["Cl", "1b", 0.9755, 0.5, 0.7337]], "relaxed_in": "r²SCAN+rVV10", "starting_structure": "a guess, made by putting other elements into another crystal's structure, and relaxing or resizing it with learned potentials"}, "values": {"band_gap_eV": 1.01, "gap_type": "indirect", "valence_top_at": "zone-boundary point k = (0.5, 0, −0.5)", "conduction_bottom_at": "near k = (0.4, 0.37, −0.35)", "least_direct_gap_eV": 1.06, "least_direct_gap_at": "zone-boundary point k = (0.5, 0, −0.5)", "band_gap_with_spin_orbit_eV": null}, "ground_state": {"method": "r²SCAN+rVV10", "program": "dft", "energy_above_hull_meV_per_atom": 80, "band_gap_eV": 0.0, "magnetic_order": "ferromagnetic"}, "notes_on_the_results": {"notes": ["Both edges belong to the majority spin.", "The structure was relaxed as a metal's, since r²SCAN+rVV10 leaves it no gap.", "The remaining notes are on the crystal's structure and ground state.", "Its Eu has a moment of about 6 μB, which marks it as trivalent, or nearly so. The real trivalent ion has no moment in its ground state, since its orbital moment, which is left out here, cancels its spin. r²SCAN+rVV10 also puts its one empty majority-spin 4f level at or just above the Fermi level, which closes any real gap or makes it far too narrow.", "r²SCAN puts europium's filled 4f states too high, which often closes a gap, and then makes its magnetic order unreliable. In that functional the crystal's electrons nearly fill whole bands, so the real one may well be a semiconductor.", "r²SCAN+rVV10 can choose the wrong magnetic order in a metal."]}, "run_times": {"this_property": ["HSE06 single point with band energies (8 atoms, 80 k-points, bands at 9 k-points, spin-polarised): 3.5 min on 16 vCPUs (Intel Xeon)."]}}